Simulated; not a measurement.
{"formula": "CaPdAuGe2", "space_group": "I-4m2", "property": "Mössbauer parameters", "of": {"nucleus": "197Au"}, "method": {"name": "r²SCAN", "program": "dft", "known_error": "Those of linear gold(I) were 11 to 38% too small, and those of square-planar gold(III) up to 1.9 mm/s off, most of all where the measured one is near zero."}, "notes": ["Spin–orbit coupling is left out, which can move the gradients at and beside Au. In our tests it moved some heavy elements' by next to nothing, and Bi's in Bi₂Se₃ by over half.", "The line was fitted to shifts from −1.47 to +2.45 mm/s, so one outside that range may be further off."], "values": {"sites": {"Au": {"isomer_shift_mm_per_s": null, "quadrupole_splitting_mm_per_s": 0.39, "Vzz_1e21_V_per_m2": 3.63, "asymmetry": 0, "Vzz_axis": "along c"}}}, "structure": {"cell": {"a": 4.377, "c": 10.202}, "sites": [["Ca", "2a", 0, 0, 0], ["Pd", "2c", 0, 0.5, 0.25], ["Au", "2d", 0, 0.5, 0.75], ["Ge", "4e", 0, 0, 0.3792]], "relaxed_in": "r²SCAN", "starting_structure": "a calculated one from the Alexandria database"}, "ground_state": {"method": "r²SCAN", "program": "dft", "energy_above_hull_meV_per_atom": 52, "magnetic_order": "none"}, "notes_on_the_results": {"notes": ["The parameters are for atoms at rest. Velocities are for the γ ray of 77.3 keV. The splitting has the sign of eQVzz, for the ground level's tabulated quadrupole moment Q of +547 mb (Stone, IAEA, INDC(NDS)-0833, 2021).", "At Au the isomer shift comes out as +2.49 mm/s.", "At Au, a coarser mesh of k-points changes the quadrupole splitting by 0.04 mm/s.", "By Löwdin's projections in the DFT code, Au's d orbitals hold 9.59 electrons, and dxy + dx²−y² − (dxz + dyz)/2 − dz² is 0.00, with z along the axis of Vzz. These counts move charge from anions to cations, so they compare only between sites with like neighbours, and to about 0.03 electron. A positive imbalance makes Vzz more positive, but uneven p orbitals, which aren't counted, often outweigh it.", "The isomer shift is against a source in Pt, from the density at the nucleus by a straight line that is fitted to the measured shifts of 12 sites. It misses those by nearly a fifth of their range, so the shift isn't given as a value."]}, "run_times": {"this_property": ["r²SCAN single point with electric field gradients (5 atoms, 4,000 k-points): 64 s on 4 vCPUs (Intel Xeon).", "r²SCAN single point with electric field gradients on a coarser k-mesh as a check (5 atoms, 2,025 k-points): 42 s on 4 vCPUs (Intel Xeon).", "r²SCAN single point (5 atoms, 864 k-points): 17 s on 4 vCPUs (AMD EPYC).", "Together these used 8.2 vCPU-minutes."]}}